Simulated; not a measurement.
{"formula": "Ti5CoSb2", "space_group": "I4/mcm", "property": "magnetocrystalline anisotropy and orbital moments", "method": {"name": "r²SCAN with spin–orbit coupling, in the projected form, by second variation, summed by tetrahedra, without the spins' canting", "program": "dft", "known_error": "On 20 ferromagnetic metals in our tests, given their measured structures and orders, it had the measured easy direction for 16 and the anisotropy constant within a factor of two for 10, but another order can reverse its sign. r²SCAN has no unique form for spins that can tilt. On 60 random magnets with small cells, in the DFT code but with smearing, older PAW data and coarser k-meshes, the spin–orbit part in its multicollinear form, which we trust less, differed from the projected form's by a median of 21%, and had the other sign for 6."}, "notes": ["The anisotropy is for 0 K, and includes the dipolar energy. We haven't tested the orbital moments against measurements.", "An element's sites are numbered as they come in the structure.", "The remaining notes are on the crystal's structure and ground state.", "r²SCAN puts the magnetic metals Cr, Fe and Co too low in energy beside many of their compounds, so one that has been made can seem unstable, most of all where that element is among its competing phases.", "r²SCAN can give a metal moments that are too large, or that the real one lacks, and can choose the wrong order."], "values": {"anisotropy_constant_MJ_per_m3": -0.56, "anisotropy_energy_meV_per_magnetic_atom": -0.48, "easy_plane_at_right_angles_to": "c", "direction_is_clear_of_the_k_point_error": true, "field_that_turns_it_out_of_the_plane_T": 6.0, "spin_magnetisation_T": 0.24, "orbital_moments_μB": {"spins along c": {"Ti1": 0.002, "Ti2": -0.002, "Co": 0.042}, "spins along a": {"Ti1": -0.004, "Ti2": -0.007, "Co": 0.032}}}, "structure": {"cell": {"a": 10.383, "c": 5.136}, "sites": [["Ti", "4b", 0, 0.5, 0.25], ["Ti", "16k", 0.0698, 0.2019, 0], ["Co", "4a", 0, 0, 0.25], ["Sb", "8h", 0.164, 0.664, 0]], "relaxed_in": "r²SCAN", "starting_structure": "a calculated one from the Materials Project"}, "ground_state": {"method": "r²SCAN", "program": "dft", "energy_above_hull_meV_per_atom": 40, "magnetic_order": "ferromagnetic"}, "notes_on_the_results": {"notes": ["Spin–orbit coupling is added to the collinear state by second variation. In r²SCAN the spin moments within atomic spheres are Ti1 0.08, Ti2 0.33, Co 0.90 μB. The magnetic atoms are taken to be those of Co.", "The spins lie in the plane at right angles to c. Along c they cost 0.48 meV per magnetic atom more, so K = −0.56 MJ/m³, to within about 0.01 from the k-points and how they are summed.", "In meV per magnetic atom, the energy along a less that along c is made of −0.47 from spin–orbit coupling in second variation with smearing, −0.02 from removing the smearing and +0.01 from the dipolar fields between the atoms (without a sample's shape). Half the change in each element's spin–orbit energy is Ti −0.09, Co −0.38, Sb +0.01. That splits what two elements cause together equally between them, and would add up to the first part if second order were exact.", "Orbital moments are means over a site's atoms, projected on orthogonalised (Löwdin) atomic orbitals, in second variation, and positive where parallel to the atom's spin.", "As a magnet it has no easy axis, and so no magnetic hardness.", "The dipolar part is summed over the spin density of the run without spin–orbit coupling. It leaves out each atom's field on itself, taking an atom to be all the points that lie nearest to it.", "In its projected form, r²SCAN sees the spin density only along the direction that is being tested, so a tilt of the spins away from that direction has no exchange field. Symmetry lets the spins cant when they lie along some of these directions. The projected form leaves out the energy of that canting, which can exceed the whole anisotropy, and reverse its sign.", "The finest k-mesh has 1,536 points. The directions' energies are summed on it by tetrahedra, which have no smearing but converge more slowly with the k-mesh. The density, the spin and orbital moments and the elements' shares have a Gaussian smearing of 0.1 eV. The PAW data and the cutoff, of 561 eV, are the defaults of the DFT code."]}, "run_times": {"this_property": ["r²SCAN single point (16 atoms, 192 k-points, spin-polarised): 38 s on 8 vCPUs (Intel Xeon).", "NumPy and SciPy, dipolar sum over the spin density: 9 s on 8 vCPUs (Intel Xeon).", "r²SCAN single point with force-theorem magnetic anisotropy, continued from the converged state (16 atoms, 192 k-points, 1,536-point k-mesh for the non-self-consistent bands, spin-polarised): 4.5 min on 8 vCPUs (Intel Xeon).", "Together these used 42 vCPU-minutes."]}}